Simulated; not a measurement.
{"material": "amorphous SiO₂/largely crystalline HfO₂ with an oxide layer of 75% Ta and 25% Y", "family": "dipole layers between amorphous silica and largely crystalline hafnia", "design": {"dopant": "Ta", "codopant": "Y", "share": 25}, "added_cations_1e14_per_cm2": {"Ta": 5.44, "Y": 1.81}, "method": "Learned potentials made this structure. NEP89 quenched the two films, and PET-MAD relaxed them, and then, with every mass set to 25 u, melted the middle of the stack at 5000 K, held it at 3200 K for 4.5 ps, cooled it to 1400 K in 9 ps and then to 100 K, and relaxed it. r²SCAN at 500 eV (PAW, Γ point, dipole correction) then relaxed it for up to 12 steps, towards 0.12 eV/Å. Atoms tagged 0 stayed where the potentials put them, and those tagged 2 moved as one body. The undoped stacks' and crystalline oxides' values were calculated beforehand in the DFT code, with the same PAW files. A threshold shift is the vacuum step of a blank, which is the same stack with a layer of HfO₂, less this stack's.", "check_against_measurements": "This method missed its check: for six elements, differences between mean shifts were 0.32 V off, where 0.25 was allowed and predicting no change gives 0.44. That supports a large change's direction, and not its size. The other quantities are unchecked. Measured with Y alone, in other stacks: −0.14 V for 0.1 nm of its oxide, and −0.22 V for 0.7 nm (Zheng et al., IEEE Transactions on Electron Devices, 2022).", "limits": "There is no silicon channel, gate metal or fixed charge, and the layer was put at the interface by hand. The potentials have no explicit long-range electrostatics. PET-MAD's energies favour large dipoles more than r²SCAN's do, so it probably exaggerates differences between layers. The slab's free faces can set its gap. The melt's height is fixed by an assumed volume for each oxide, which the added thickness mostly repeats.", "note": "This is one small glass. Its step scatters from glass to glass by 0.6 to 1.2 V, depending on the layer, so only the mean of many is a prediction. A state's shares are as the DFT code divides it among the atoms, and another division would give other shares.", "zero_of_the_shifts": "The blank only adds HfO₂ to HfO₂, which should shift nothing, yet its vacuum step lies 0.26 ± 0.05 V from that of the stack with no layer, for an unknown cause. So the zero of these shifts is unsure by about that much, and those from the blank were mostly more negative than the measured ones. This layer's mean shift is negative from the blank and positive from the stack with no layer, so the calculation doesn't show which way it moves a threshold.", "threshold_shift_of_all_cells_V": {"mean": -0.207, "standard_error": 0.069, "cells": 126, "mean_from_the_stack_with_no_layer": 0.056}, "r2SCAN": {"vacuum_step_hafnia_less_silica_eV": -1.206, "slab_gap_eV": 4.01, "highest_filled_state_shares": {"Si": 0.0, "O": 0.96, "Hf": 0.02, "Ta": 0.02, "Y": 0.0}, "lowest_empty_state_shares": {"Si": 0.01, "O": 0.38, "Hf": 0.01, "Ta": 0.59, "Y": 0.02}, "threshold_shift_V": -0.707, "largest_force_left_eV_per_angstrom": 0.082, "dopants": {"Ta": {"effective_coordination_number": 4.89, "oxygen_bond_angstrom": 1.916, "share_of_its_oxygens_on_Si": 0.4, "share_of_its_oxygens_on_Hf": 0.32}, "Y": {"effective_coordination_number": 5.35, "oxygen_bond_angstrom": 2.269, "share_of_its_oxygens_on_Si": 0.1, "share_of_its_oxygens_on_Hf": 0.6}}, "Si_O_Si_bridges": 43, "oxygens_on_one_Si": 10, "O_O_bonds": 0}, "structure_from_the_learned_potentials": {"cell_angstrom": [10.5, 10.5, 30.0], "elements": "Si Si O O O O Si Si O Si Si Si O O Si O O O O O Si Si Si O Si Si O O Si Si O Si O O O O O Si Si O O O O O O O O O O O Si O Si O O O Si O O O Si O O O O O O O O Si Si O O O O O O O O Hf Hf O Hf Hf O O Hf O O Hf Hf O O O Hf O O O O O O O Hf O O Hf Hf Hf Hf O O Hf Hf O O O Hf Hf O O O O O O Hf O O Hf Hf O O O O Hf O O Hf O O O Hf O Hf O O O O Ta O O Ta O Ta O Ta O Ta O O O O O Ta O Y O O O Y O", "tags": "01010001011101111101010101100000111011110001101110110101101000011001101012222211222222211221121212121111111222211221222111212212121221111122111111111111111111111111111111", "positions_angstrom": [[0.085, 1.847, 6.481], [1.106, 8.225, 9.511], [5.733, 1.923, 9.144], [1.178, 3.401, 12.453], [9.48, 2.924, 5.85], [9.494, 8.159, 6.421], [8.336, 3.964, 6.477], [0.89, 10.14, 11.601], [6.788, 7.422, 6.191], [1.784, 2.035, 13.2], [5.734, 2.876, 10.626], [4.636, 0.924, 12.797], [6.843, 3.628, 5.902], [2.966, 7.959, 12.422], [4.257, 8.513, 11.578], [4.323, 6.422, 16.781], [5.454, 7.692, 12.307], [10.076, 0.25, 10.963], [8.656, 5.58, 6.372], [7.658, 0.581, 11.98], [0.212, 9.227, 6.772], [10.085, 3.509, 11.963], [4.4, 2.756, 8.748], [9.212, 4.882, 12.165], [8.275, 7.118, 6.853], [8.634, 7.677, 9.941], [1.751, 9.293, 10.533], [4.267, 8.167, 5.41], [3.259, 9.254, 6.16], [3.869, 7.798, 8.528], [1.657, 8.867, 6.049], [5.261, 3.991, 6.163], [5.782, 0.389, 13.862], [7.848, 6.614, 10.868], [0.271, 7.729, 18.997], [4.216, 2.88, 5.538], [4.305, 10.137, 11.853], [7.411, 0.364, 13.569], [5.648, 6.658, 13.528], [4.212, 3.466, 10.202], [1.594, 2.156, 5.932], [10.28, 0.24, 6.285], [2.362, 7.375, 8.956], [4.506, 8.142, 10.0], [1.741, 0.91, 12.048], [8.092, 7.309, 8.473], [8.387, 1.448, 9.521], [3.422, 1.793, 13.588], [6.872, 4.025, 10.944], [3.715, 9.208, 7.73], [7.686, 5.262, 11.738], [8.165, 9.221, 10.194], [5.203, 6.975, 6.089], [6.832, 5.655, 13.065], [8.313, 3.641, 8.057], [9.367, 2.539, 13.052], [8.518, 0.256, 10.626], [0.012, 2.103, 8.082], [10.272, 7.461, 10.089], [4.516, 6.73, 7.528], [3.172, 1.799, 6.209], [5.078, 5.465, 5.463], [3.427, 1.845, 7.82], [2.362, 6.931, 15.026], [9.966, 3.323, 10.331], [3.462, 0.288, 5.652], [4.916, 3.97, 7.775], [9.407, 9.555, 17.168], [5.444, 2.039, 11.953], [9.313, 2.744, 8.951], [3.542, 5.9, 15.432], [0.502, 9.185, 8.39], [0.202, 0.71, 18.965], [4.408, 4.208, 22.778], [1.931, 2.453, 24.535], [4.74, 5.958, 24.589], [9.99, 2.451, 24.59], [1.931, 5.956, 24.536], [4.93, 1.94, 16.978], [9.527, 6.026, 19.288], [3.297, 9.455, 23.062], [7.18, 9.457, 24.534], [5.885, 7.704, 24.164], [0.634, 4.2, 24.165], [4.408, 0.706, 22.778], [1.88, 7.706, 22.577], [0.633, 7.702, 24.164], [1.873, 2.228, 17.096], [4.44, 9.328, 17.044], [0.636, 0.701, 24.165], [8.548, 9.454, 23.062], [7.026, 6.307, 16.86], [5.343, 4.173, 18.894], [9.66, 0.702, 22.777], [4.474, 2.316, 19.022], [7.13, 7.702, 22.577], [0.879, 1.77, 14.539], [1.931, 9.453, 24.535], [0.566, 9.479, 20.727], [7.182, 5.957, 24.537], [8.298, 2.408, 20.904], [3.048, 9.508, 20.911], [6.849, 4.204, 20.421], [2.752, 4.536, 18.609], [5.623, 0.565, 18.909], [1.651, 7.712, 20.47], [1.681, 4.181, 20.434], [3.296, 5.957, 23.063], [5.883, 0.704, 24.165], [4.739, 9.454, 24.589], [7.178, 2.453, 24.534], [4.285, 9.413, 19.246], [9.614, 9.422, 19.216], [9.991, 5.952, 24.587], [1.88, 4.204, 22.579], [8.305, 9.495, 20.904], [8.547, 2.451, 23.063], [8.547, 5.952, 23.062], [4.737, 2.458, 24.59], [5.613, 7.717, 18.698], [3.069, 2.51, 20.678], [3.079, 7.715, 19.045], [9.658, 4.2, 22.778], [5.793, 2.4, 20.597], [3.297, 2.457, 23.062], [7.13, 0.704, 22.578], [0.504, 2.495, 20.684], [5.882, 4.206, 24.166], [9.511, 2.393, 19.2], [7.127, 4.206, 22.579], [8.241, 5.942, 20.951], [1.88, 0.707, 22.577], [9.658, 7.703, 22.775], [6.914, 7.679, 20.48], [8.296, 7.691, 19.055], [3.078, 5.856, 20.857], [6.911, 0.641, 20.521], [8.151, 0.753, 18.922], [4.409, 7.706, 22.776], [9.99, 9.452, 24.589], [1.646, 0.725, 20.405], [9.139, 2.127, 16.899], [4.271, 5.965, 19.094], [5.738, 5.992, 20.556], [8.281, 4.206, 19.001], [0.526, 5.867, 20.654], [7.937, 1.313, 14.808], [9.15, 8.829, 15.493], [5.883, 7.617, 14.816], [5.744, 9.361, 20.706], [8.51, 5.592, 16.066], [4.457, 5.696, 14.097], [1.973, 8.491, 14.001], [0.127, 4.086, 15.707], [1.486, 3.953, 17.068], [8.869, 7.023, 14.939], [9.531, 2.585, 15.054], [0.327, 4.028, 18.702], [0.579, 9.145, 12.814], [3.056, 0.58, 18.799], [8.28, 9.542, 13.96], [0.463, 8.811, 15.246], [5.763, 7.968, 16.683], [7.091, 9.288, 16.432], [3.296, 0.713, 16.309], [9.827, 5.934, 17.287], [8.162, 3.994, 15.133], [2.848, 4.517, 15.862], [7.06, 0.977, 16.972], [3.019, 9.813, 14.61]]}, "structure_after_r2SCAN": {"cell_angstrom": [10.5, 10.5, 30.0], "elements": "Si Si O O O O Si Si O Si Si Si O O Si O O O O O Si Si Si O Si Si O O Si Si O Si O O O O O Si Si O O O O O O O O O O O Si O Si O O O Si O O O Si O O O O O O O O Si Si O O O O O O O O Hf Hf O Hf Hf O O Hf O O Hf Hf O O O Hf O O O O O O O Hf O O Hf Hf Hf Hf O O Hf Hf O O O Hf Hf O O O O O O Hf O O Hf Hf O O O O Hf O O Hf O O O Hf O Hf O O O O Ta O O Ta O Ta O Ta O Ta O O O O O Ta O Y O O O Y O", "tags": "01010001011101111101010101100000111011110001101110110101101000011001101012222211222222211221121212121111111222211221222111212212121221111122111111111111111111111111111111", "positions_angstrom": [[0.085, 1.847, 6.481], [1.134, 8.241, 9.506], [5.733, 1.923, 9.144], [1.334, 3.415, 12.416], [9.48, 2.924, 5.85], [9.494, 8.159, 6.421], [8.336, 3.964, 6.477], [1.074, 10.251, 11.492], [6.788, 7.422, 6.191], [2.003, 2.018, 13.055], [5.806, 2.854, 10.586], [4.836, 0.845, 12.746], [6.843, 3.628, 5.902], [3.066, 7.855, 12.289], [4.39, 8.423, 11.525], [4.528, 6.166, 16.626], [5.57, 7.537, 12.197], [10.21, 0.271, 10.87], [8.656, 5.58, 6.372], [7.816, 0.5, 11.963], [0.212, 9.227, 6.772], [10.235, 3.463, 11.923], [4.4, 2.756, 8.748], [9.343, 4.816, 12.146], [8.275, 7.118, 6.853], [8.696, 7.65, 9.926], [1.861, 9.316, 10.454], [4.267, 8.167, 5.41], [3.259, 9.254, 6.16], [3.869, 7.798, 8.528], [1.657, 8.867, 6.049], [5.261, 3.991, 6.163], [5.971, 0.307, 13.833], [7.965, 6.557, 10.855], [0.65, 7.38, 18.836], [4.216, 2.88, 5.538], [4.494, 10.033, 11.843], [7.584, 0.109, 13.501], [5.771, 6.492, 13.403], [4.27, 3.46, 10.223], [1.594, 2.156, 5.932], [10.28, 0.24, 6.285], [2.362, 7.375, 8.956], [4.593, 8.114, 9.943], [1.967, 1.046, 11.767], [8.092, 7.309, 8.473], [8.409, 1.446, 9.528], [3.605, 1.697, 13.499], [6.989, 3.974, 10.858], [3.715, 9.208, 7.73], [7.826, 5.175, 11.677], [8.268, 9.201, 10.168], [5.203, 6.975, 6.089], [6.979, 5.504, 13.015], [8.313, 3.641, 8.057], [9.548, 2.426, 12.96], [8.642, 0.23, 10.588], [0.012, 2.103, 8.082], [10.33, 7.449, 10.093], [4.516, 6.73, 7.528], [3.172, 1.799, 6.209], [5.078, 5.465, 5.463], [3.427, 1.845, 7.82], [2.564, 6.802, 14.916], [10.047, 3.308, 10.295], [3.462, 0.288, 5.652], [4.916, 3.97, 7.775], [9.651, 9.25, 16.991], [5.62, 1.965, 11.896], [9.313, 2.744, 8.951], [3.702, 5.721, 15.272], [0.502, 9.185, 8.39], [0.585, 0.36, 18.804], [4.85, 3.858, 22.629], [2.374, 2.103, 24.387], [5.183, 5.608, 24.441], [10.432, 2.1, 24.442], [2.374, 5.605, 24.388], [5.301, 1.637, 16.908], [9.917, 5.684, 19.137], [3.74, 9.105, 22.914], [7.622, 9.106, 24.386], [6.328, 7.354, 24.016], [1.076, 3.85, 24.016], [4.85, 0.356, 22.63], [2.322, 7.355, 22.428], [1.075, 7.351, 24.015], [2.156, 1.93, 16.92], [4.708, 9.027, 16.971], [1.078, 0.351, 24.017], [8.991, 9.104, 22.914], [7.187, 5.97, 16.74], [5.726, 3.839, 18.788], [10.102, 0.352, 22.629], [4.873, 1.996, 18.948], [7.573, 7.351, 22.428], [1.09, 1.61, 14.345], [2.374, 9.103, 24.387], [0.955, 9.138, 20.558], [7.624, 5.606, 24.388], [8.725, 2.065, 20.755], [3.44, 9.19, 20.779], [7.251, 3.872, 20.291], [3.129, 4.17, 18.46], [5.998, 0.219, 18.809], [2.017, 7.378, 20.333], [2.078, 3.851, 20.296], [3.739, 5.607, 22.914], [6.325, 0.354, 24.016], [5.182, 9.104, 24.441], [7.62, 2.103, 24.386], [4.666, 9.082, 19.151], [9.989, 9.074, 19.025], [10.433, 5.602, 24.439], [2.322, 3.854, 22.431], [8.722, 9.146, 20.749], [8.989, 2.101, 22.915], [8.99, 5.602, 22.914], [5.18, 2.107, 24.442], [5.947, 7.395, 18.587], [3.481, 2.177, 20.574], [3.452, 7.373, 18.949], [10.1, 3.85, 22.63], [6.214, 2.059, 20.481], [3.74, 2.106, 22.914], [7.572, 0.353, 22.43], [0.917, 2.165, 20.494], [6.325, 3.855, 24.017], [9.889, 2.052, 19.027], [7.57, 3.856, 22.431], [8.656, 5.593, 20.8], [2.323, 0.356, 22.429], [10.101, 7.353, 22.627], [7.309, 7.339, 20.341], [8.659, 7.349, 18.901], [3.503, 5.479, 20.716], [7.318, 0.286, 20.396], [8.536, 0.407, 18.797], [4.851, 7.356, 22.627], [10.432, 9.102, 24.441], [2.024, 0.388, 20.26], [9.443, 1.835, 16.82], [4.645, 5.617, 18.976], [6.143, 5.657, 20.419], [8.63, 3.863, 18.838], [0.934, 5.537, 20.519], [8.296, 0.922, 14.742], [9.222, 8.515, 15.325], [6.012, 7.425, 14.698], [6.144, 9.013, 20.596], [8.69, 5.274, 15.963], [4.574, 5.518, 13.913], [2.124, 8.377, 13.891], [0.355, 3.801, 15.637], [1.79, 3.662, 16.924], [8.97, 6.701, 14.804], [9.788, 2.311, 14.945], [0.666, 3.774, 18.568], [0.845, 9.368, 12.797], [3.427, 0.285, 18.678], [8.304, 9.176, 13.767], [0.522, 8.434, 15.004], [5.981, 7.643, 16.577], [7.33, 8.963, 16.316], [3.648, 0.432, 16.285], [10.035, 5.682, 17.13], [8.363, 3.657, 15.059], [3.04, 4.308, 15.662], [7.41, 0.645, 16.899], [3.189, 9.646, 14.569]]}, "run_times": ["melt and quench of 2 cells with the learned potential PET-MAD, 64 runs (170 atoms): 2,291 to 6,774 s each on 4 vCPUs (AMD EPYC, Intel Xeon).", "r²SCAN relaxation, 128 runs (170 atoms): 118 to 1,296 s each on 16 vCPUs (AMD EPYC, Intel Xeon).", "HSE06 single point, 4 runs (170 atoms): 442 to 1,157 s each on 16 vCPUs (AMD EPYC)."]}